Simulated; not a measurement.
{"formula": "Cs2TlCuF6", "space_group": "I4/mmm", "property": "Bader charges", "method": {"name": "r²SCAN+U (U = 3 eV on Cu), with Bader's analysis of the density", "program": "our DFT code", "known_error": "In our tests on over 100 crystals, our DFT code's and VASP's mean charges of an element differed by 0.01 e in the median, and by about 0.3 e at most, in perchlorates, where our DFT code's match a calculation with all the electrons."}, "notes": ["A Bader charge is not an oxidation state: in a salt it's usually smaller, and in an alloy it also counts how the atoms share the space.", "Our own script averages the atoms' charges, and gives any maximum of the density on a bond between two like atoms of a non-metal or metalloid to those atoms.", "The values leave out spin–orbit coupling.", "The remaining notes are on the crystal's structure and ground state.", "In our tests on five chlorides and bromides, the gap in r²SCAN with a U was up to 1.5 eV too narrow. We have tested no fluoride, whose gap may be several eV too narrow.", "r²SCAN+U can choose the wrong magnetic order, or give one to a crystal that really has none.", "Where Cu is beyond divalent, the gap and the moments can be false: r²SCAN with a U gave both to LaCuO₃, whose films are paramagnetic metals (Wang et al., arXiv:2504.07369, 2025).", "With a U, an order of the d orbitals can distort a crystal far more than it really does."], "values": {"mean_charges_e": {"Cs": 0.92, "Tl": 1.35, "Cu": 1.41, "F": -0.76}, "mean_basin_volumes_Å3": {"Cs": 31.4, "Tl": 19.6, "Cu": 9.1, "F": 14.2}}, "structure": {"cell": {"a": 6.189, "c": 9.234}, "sites": [["Cs", "4d", 0, 0.5, 0.25], ["Tl", "2a", 0, 0, 0], ["Cu", "2b", 0, 0, 0.5], ["F", "4e", 0, 0, 0.2518], ["F", "8h", 0.2783, 0.2783, 0]], "relaxed_in": "r²SCAN+U (U = 3 eV on Cu)", "starting_structure": "a calculated one from the Open Quantum Materials Database"}, "ground_state": {"method": "r²SCAN+U", "program": "our DFT code", "energy_above_hull_meV_per_atom": 56, "magnetic_order": "antiferromagnetic"}, "notes_on_the_results": {"notes": ["The remaining notes are on the crystal's structure and ground state.", "The crystal's relaxation began in space group Fm-3m with 10 atoms in the primitive cell, and didn't keep that symmetry."]}, "run_times": {"this_property": ["Our DFT code, r²SCAN+U single point with Bader charges (20 atoms, 100 k-points, spin-polarised): 19 s on 16 vCPUs (Intel Xeon)."]}}